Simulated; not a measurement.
{"formula": "Na2CuFeF7", "space_group": "C2/c", "property": "electric field gradients and quadrupole couplings", "method": {"name": "r²SCAN+U (U = 3 eV on Cu and 2.5 eV on Fe)", "program": "dft", "known_error": "In our tests on 74 crystals, none a known magnet or with a U, 83 quadrupole couplings lay typically 10% from the measured ones, but small ones can be far off, and in four salts with nearly degenerate d orbitals Fe's Mössbauer splittings were mostly 1.6 to 3 times too large."}, "notes": ["The gradients are for atoms at rest. Vzz is the tensor's principal value of largest size. A coupling is the size of eQVzz/h, for the isotope's tabulated quadrupole moment Q (Stone, IAEA, INDC(NDS)-0833, 2021). A site's number counts its element's sites in the structure's order.", "The gradients are those of the magnetic state, whose order, uneven filling of the orbitals or slight distortion can give a site a gradient or an asymmetry that the structure's symmetry forbids. Where it makes a site's atoms differ, the largest is given. An NQR line leaves out the hyperfine field of that order, which would split it.", "The remaining notes are on the crystal's structure and ground state.", "In our tests on five chlorides and bromides, the gap in r²SCAN with a U was up to 1.5 eV too narrow. We have tested no fluoride, whose gap may be several eV too narrow.", "r²SCAN+U can choose the wrong magnetic order, or give one to a crystal that really has none.", "Where Cu is beyond divalent, the gap and the moments can be false: r²SCAN with a U gave both to LaCuO₃, whose films are paramagnetic metals (Wang et al., arXiv:2504.07369, 2025)."], "caution": "The crystal's structure or ground state is in some doubt; see the notes after the results.", "structure": {"cell": {"a": 12.501, "b": 7.293, "c": 12.89, "beta": 110.26}, "sites": [["Na", "4a", 0, 0, 0], ["Na", "4e", 0, 0.2332, 0.25], ["Na", "8f", 0.2479, 0.4588, 0.2501], ["Cu", "4b", 0, 0.5, 0], ["Cu", "4c", 0.25, 0.25, 0], ["Fe", "4d", 0.25, 0.25, 0.5], ["Fe", "4e", 0, 0.7585, 0.25], ["F", "8f", 0.0476, 0.047, 0.6738], ["F", "8f", 0.0542, 0.4349, 0.6792], ["F", "8f", 0.0896, 0.3113, 0.4611], ["F", "8f", 0.1218, 0.3308, 0.049], ["F", "8f", 0.1581, 0.2319, 0.8504], ["F", "8f", 0.2039, 0.0136, 0.5366], ["F", "8f", 0.2094, 0.1981, 0.3418]], "relaxed_in": "r²SCAN+U (U = 3 eV on Cu and 2.5 eV on Fe)", "starting_structure": "a measured one from the Crystallography Open Database"}, "values": {"sites": {"Na1": {"Vzz_1e21_V_per_m2": -2.17, "asymmetry": 0.55, "isotope": "23Na", "quadrupole_coupling_size_MHz": 5.47, "highest_NQR_line_MHz": 2.87}, "Na2": {"Vzz_1e21_V_per_m2": 0.49, "asymmetry": 0.14, "isotope": "23Na", "quadrupole_coupling_size_MHz": 1.24, "highest_NQR_line_MHz": 0.622}, "Na3": {"Vzz_1e21_V_per_m2": 0.99, "asymmetry": 0.6, "isotope": "23Na", "quadrupole_coupling_size_MHz": 2.5, "highest_NQR_line_MHz": 1.32}, "Cu1": {"Vzz_1e21_V_per_m2": -23.7, "asymmetry": 0.57, "Vzz_axis": "at 88° to its shortest bond (to F)", "isotope": "63Cu", "quadrupole_coupling_size_MHz": 126, "highest_NQR_line_MHz": 66.3}, "Cu2": {"Vzz_1e21_V_per_m2": 27.9, "asymmetry": 0.52, "Vzz_axis": "towards a neighbouring F", "isotope": "63Cu", "quadrupole_coupling_size_MHz": 149, "highest_NQR_line_MHz": 77.6}, "Fe1": {"Vzz_1e21_V_per_m2": 3.49, "asymmetry": 0.51}, "Fe2": {"Vzz_1e21_V_per_m2": 4.54, "asymmetry": 0.41}, "F1": {"Vzz_1e21_V_per_m2": 6.13, "asymmetry": 0.03}, "F2": {"Vzz_1e21_V_per_m2": 5.99, "asymmetry": 0.63}, "F3": {"Vzz_1e21_V_per_m2": 8.55, "asymmetry": 0.47}, "F4": {"Vzz_1e21_V_per_m2": 9.48, "asymmetry": 0.33}, "F5": {"Vzz_1e21_V_per_m2": 10.5, "asymmetry": 0.41}, "F6": {"Vzz_1e21_V_per_m2": 6.31, "asymmetry": 0.53}, "F7": {"Vzz_1e21_V_per_m2": 6.47, "asymmetry": 0.18}}}, "ground_state": {"method": "r²SCAN+U", "program": "dft", "energy_above_hull_meV_per_atom": 7, "magnetic_order": "ferrimagnetic", "kind_of_order_is_decided_in_this_method": false}, "notes_on_the_results": {"notes": ["By Löwdin's projections, Cu1's d orbitals hold 9.15 electrons, and dxy + dx²−y² − (dxz + dyz)/2 − dz² is −0.75, with z along the axis of Vzz; Cu2's d orbitals hold 9.13 electrons, and dxy + dx²−y² − (dxz + dyz)/2 − dz² is +0.77, with z along the axis of Vzz. These counts move charge from anions to cations, so they compare only between sites with like neighbours, and to about 0.03 electron. A positive imbalance makes Vzz more positive, but uneven p orbitals, which aren't counted, often outweigh it.", "The remaining notes are on the crystal's structure and ground state.", "The magnetic order is undecided, since the lowest states are too close to rank with confidence.", "The gap depends on the order: in r²SCAN+U and on the same k-points, another state, with opposed spins and no net moment, has a gap that is 0.11 eV wider.", "The electrons with a U may settle in several states, and this is the lowest that a search found in this cell."]}, "run_times": {"this_property": ["r²SCAN+U single point with electric field gradients (44 atoms, 72 k-points, spin-polarised): 2.3 min on 16 vCPUs (Intel Xeon).", "r²SCAN+U single point (44 atoms, 72 k-points, spin-polarised): 3.0 min on 16 vCPUs (Intel Xeon).", "Together these used 85 vCPU-minutes."]}}